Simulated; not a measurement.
{"material": "amorphous Sn₀.₇La₀.₃O₁.₈₅ on 4H-SiC", "family": "amorphous insulators on GaN and silicon carbide", "design": {"channel": "4H-SiC", "host": "Sn", "guest": "La", "share": 0.3, "nitrogen": 0}, "what": "one periodic stack of amorphous Sn₀.₇La₀.₃O₁.₈₅ and 4H-SiC(0001), with two interfaces", "formula": "La10Sn24C120H24O75Si120", "method": "Quenched from the melt with the learned potential PET-MAD, and partly relaxed in r²SCAN with the channel's inner planes held. The barriers use this stack's line-up, HSE06 edges for the channel, and dielectric-dependent PBE0 edges for the vibrating glass. The channel is two mirrored halves, whose backs are capped with hydrogen and face each other across a gap.", "check_against_measurements": {"summary": "Barriers for holes were compared with 18 photoemission values from three groups, mostly of simple oxides on GaN. A change of insulator within one group's values was 0.63 eV off, against 1.03 eV for predicting no change, but among the metal oxides alone it was hardly better than predicting no change. Barriers for electrons failed the same check (1.6 eV off, no better than no change), and oxynitrides, the interface's own dipole and the other properties are unchecked.", "properties": {"barrier for holes": {"bar": "missed, with an error in a change of 0.63 eV, where 0.5 was allowed and predicting no change gives 1.03", "least_change_taken_as_resolved": "0.65 eV"}}, "failed": {"barrier for electrons": "an error in a change of 1.63 eV, against a bar of 0.50 and 1.60 for predicting no change"}}, "known_limit": "Against 12 measured cases on GaN and SiC, ten of this method's conduction edges were within about 0.8 eV, as often high as low. MgO's was about 3 eV too low, and that of an oxide of Al and Ti 1.5 eV too high. So a change in the barrier for electrons between insulators was no better than predicting none.", "caveats": ["By our own rule, a cell is partly crystallised if its cations' strongest Bragg peak is over half a perfect crystal's. Glassy ones have 0.15 to 0.4 of it, and some lie between.", "The hybrid's gaps of these glasses can miss those of real films by about 2 eV either way. Silica's is 9.9 eV against a measured 8.9 (Afanas'ev and Stesmans, 2000), and MgO's barriers on GaN are 2.3 eV for holes and 0.1 for electrons, against a measured 1.2 and 2.8 (Supardan and colleagues, 2019)."], "quench_ps": 14.1, "partly_crystallised": false, "strongest_bragg_peak_of_the_cations": 0.164, "barriers_ev": {"electrons": -0.913, "holes": 1.624}, "r2scan_gap_at_one_k_point_ev": 0.022, "largest_force_left_ev_angstrom": 0.077, "structure_from_learned_potential": {"lattice_angstrom": [[9.228, 5.328, 0.0], [-9.228, 5.328, 0.0], [0.0, 0.0, 45.19]], "sites_fractional": [["Si", 0.9927, 0.4976, 0.6096], ["Si", 0.1652, 0.8344, 0.607], ["Si", 0.9974, 0.9997, 0.6073], ["Si", 0.1677, 0.3341, 0.6062], ["Si", 0.3308, 0.6687, 0.6061], ["Si", 0.3311, 0.1681, 0.6078], ["Si", 0.5024, 0.5013, 0.6053], ["Si", 0.6658, 0.8395, 0.6071], ["Si", 0.497, 0.0014, 0.6056], ["Si", 0.6667, 0.3361, 0.6074], ["Si", 0.8342, 0.6647, 0.6067], ["Si", 0.8324, 0.1683, 0.607], ["C", 0.1622, 0.6646, 0.5935], ["C", 0.3314, 0.001, 0.5924], ["C", 0.1645, 0.1667, 0.5923], ["C", 0.3337, 0.5029, 0.5923], ["C", 0.4974, 0.8341, 0.5922], ["C", 0.4995, 0.3331, 0.5924], ["C", 0.6684, 0.6716, 0.5928], ["C", 0.8324, 0.0022, 0.5923], ["C", 0.6652, 0.1675, 0.5926], ["C", 0.8324, 0.4987, 0.592], ["C", 0.9998, 0.8342, 0.5926], ["C", 0.9996, 0.335, 0.5935], ["Si", 0.165, 0.6657, 0.5515], ["Si", 0.3328, 0.0003, 0.551], ["Si", 0.1661, 0.1664, 0.5511], ["Si", 0.3332, 0.5005, 0.5508], ["Si", 0.4996, 0.8332, 0.5507], ["Si", 0.5, 0.3329, 0.5511], ["Si", 0.6674, 0.668, 0.5512], ["Si", 0.8334, 0.0004, 0.5511], ["Si", 0.6664, 0.167, 0.5511], ["Si", 0.8334, 0.4996, 0.5511], ["Si", 0.0001, 0.8336, 0.5512], ["Si", 0.9997, 0.3338, 0.5516], ["C", 0.1667, 0.5, 0.5369], ["C", 0.3333, 0.8333, 0.5369], ["C", 0.1667, 1.0, 0.5369], ["C", 0.3333, 0.3333, 0.5369], ["C", 0.5, 0.6667, 0.5369], ["C", 0.5, 0.1667, 0.5369], ["C", 0.6667, 0.5, 0.5369], ["C", 0.8333, 0.8333, 0.5369], ["C", 0.6667, 1.0, 0.5369], ["C", 0.8333, 0.3333, 0.5369], ["C", 0.0, 0.6667, 0.5369], ["C", 0.0, 0.1667, 0.5369], ["Si", 0.1667, 0.5, 0.495], ["Si", 0.3333, 0.8333, 0.495], ["Si", 0.1667, 1.0, 0.495], ["Si", 0.3333, 0.3333, 0.495], ["Si", 0.5, 0.6667, 0.495], ["Si", 0.5, 0.1667, 0.495], ["Si", 0.6667, 0.5, 0.495], ["Si", 0.8333, 0.8333, 0.495], ["Si", 0.6667, 1.0, 0.495], ["Si", 0.8333, 0.3333, 0.495], ["Si", 0.0, 0.6667, 0.495], ["Si", 0.0, 0.1667, 0.495], ["C", 0.1667, 0.6667, 0.481], ["C", 0.3333, 0.0, 0.481], ["C", 0.1667, 0.1667, 0.481], ["C", 0.3333, 0.5, 0.481], ["C", 0.5, 0.8333, 0.481], ["C", 0.5, 0.3333, 0.481], ["C", 0.6667, 0.6667, 0.481], ["C", 0.8333, 0.0, 0.481], ["C", 0.6667, 0.1667, 0.481], ["C", 0.8333, 0.5, 0.481], ["C", 0.0, 0.8333, 0.481], ["C", 0.0, 0.3333, 0.481], ["Si", 0.1667, 0.6667, 0.4393], ["Si", 0.3333, 0.0, 0.4393], ["Si", 0.1667, 0.1667, 0.4393], ["Si", 0.3333, 0.5, 0.4393], ["Si", 0.5, 0.8333, 0.4393], ["Si", 0.5, 0.3333, 0.4393], ["Si", 0.6667, 0.6667, 0.4393], ["Si", 0.8333, 0.0, 0.4393], ["Si", 0.6667, 0.1667, 0.4393], ["Si", 0.8333, 0.5, 0.4393], ["Si", 0.0, 0.8333, 0.4393], ["Si", 0.0, 0.3333, 0.4393], ["C", 1.0, 0.5, 0.4255], ["C", 0.1667, 0.8333, 0.4255], ["C", 0.0, 0.0, 0.4255], ["C", 0.1667, 0.3333, 0.4255], ["C", 0.3333, 0.6667, 0.4255], ["C", 0.3333, 0.1667, 0.4255], ["C", 0.5, 0.5, 0.4255], ["C", 0.6667, 0.8333, 0.4255], ["C", 0.5, 1.0, 0.4255], ["C", 0.6667, 0.3333, 0.4255], ["C", 0.8333, 0.6667, 0.4255], ["C", 0.8333, 0.1667, 0.4255], ["Si", 1.0, 0.5, 0.3836], ["Si", 0.1667, 0.8333, 0.3836], ["Si", 0.0, 0.0, 0.3836], ["Si", 0.1667, 0.3333, 0.3836], ["Si", 0.3333, 0.6667, 0.3836], ["Si", 0.3333, 0.1667, 0.3836], ["Si", 0.5, 0.5, 0.3836], ["Si", 0.6667, 0.8333, 0.3836], ["Si", 0.5, 1.0, 0.3836], ["Si", 0.6667, 0.3333, 0.3836], ["Si", 0.8333, 0.6667, 0.3836], ["Si", 0.8333, 0.1667, 0.3836], ["C", 0.1667, 0.6667, 0.3696], ["C", 0.3333, 0.0, 0.3696], ["C", 0.1667, 0.1667, 0.3696], ["C", 0.3333, 0.5, 0.3696], ["C", 0.5, 0.8333, 0.3696], ["C", 0.5, 0.3333, 0.3696], ["C", 0.6667, 0.6667, 0.3696], ["C", 0.8333, 0.0, 0.3696], ["C", 0.6667, 0.1667, 0.3696], ["C", 0.8333, 0.5, 0.3696], ["C", 0.0, 0.8333, 0.3696], ["C", 0.0, 0.3333, 0.3696], ["H", 0.1667, 0.6667, 0.3459], ["H", 0.3333, 0.0, 0.3459], ["H", 0.1667, 0.1667, 0.3459], ["H", 0.3333, 0.5, 0.3459], ["H", 0.5, 0.8333, 0.3459], ["H", 0.5, 0.3333, 0.3459], ["H", 0.6667, 0.6667, 0.3459], ["H", 0.8333, 0.0, 0.3459], ["H", 0.6667, 0.1667, 0.3459], ["H", 0.8333, 0.5, 0.3459], ["H", 0.0, 0.8333, 0.3459], ["H", 0.0, 0.3333, 0.3459], ["Si", 0.0025, 0.5018, 0.0018], ["Si", 0.1683, 0.8371, 0.0007], ["Si", 0.0008, 0.0043, 0.0016], ["Si", 0.1735, 0.3398, 0.9981], ["Si", 0.3355, 0.6715, 0.9979], ["Si", 0.3353, 0.1696, 0.0003], ["Si", 0.5046, 0.5055, 0.9988], ["Si", 0.6728, 0.8414, 0.9988], ["Si", 0.5008, 0.0035, 0.9963], ["Si", 0.6718, 0.3353, 0.0014], ["Si", 0.8331, 0.667, 0.9996], ["Si", 0.8399, 0.1715, 0.0011], ["C", 0.1691, 0.6704, 0.0139], ["C", 0.3366, 0.0029, 0.0137], ["C", 0.1696, 0.1717, 0.0141], ["C", 0.3378, 0.5051, 0.0129], ["C", 0.5026, 0.8384, 0.0123], ["C", 0.5036, 0.3372, 0.0133], ["C", 0.6687, 0.6715, 0.0137], ["C", 0.8358, 0.0042, 0.0149], ["C", 0.668, 0.1666, 0.0134], ["C", 0.8357, 0.5021, 0.0151], ["C", 0.0004, 0.8352, 0.014], ["C", 0.0063, 0.3372, 0.0146], ["Si", 0.1675, 0.6675, 0.0555], ["Si", 0.3344, 0.0003, 0.0553], ["Si", 0.1672, 0.168, 0.0555], ["Si", 0.3342, 0.501, 0.0549], ["Si", 0.5003, 0.8344, 0.0545], ["Si", 0.5005, 0.3342, 0.0554], ["Si", 0.6666, 0.6676, 0.0552], ["Si", 0.8333, 0.0003, 0.056], ["Si", 0.6661, 0.1657, 0.0553], ["Si", 0.8336, 0.5004, 0.0561], ["Si", 0.9998, 0.8334, 0.0556], ["Si", 0.0016, 0.3338, 0.0558], ["C", 0.1667, 0.5, 0.0695], ["C", 0.3333, 0.8333, 0.0695], ["C", 0.1667, 1.0, 0.0695], ["C", 0.3333, 0.3333, 0.0695], ["C", 0.5, 0.6667, 0.0695], ["C", 0.5, 0.1667, 0.0695], ["C", 0.6667, 0.5, 0.0695], ["C", 0.8333, 0.8333, 0.0695], ["C", 0.6667, 1.0, 0.0695], ["C", 0.8333, 0.3333, 0.0695], ["C", 0.0, 0.6667, 0.0695], ["C", 0.0, 0.1667, 0.0695], ["Si", 0.1667, 0.5, 0.1114], ["Si", 0.3333, 0.8333, 0.1114], ["Si", 0.1667, 1.0, 0.1114], ["Si", 0.3333, 0.3333, 0.1114], ["Si", 0.5, 0.6667, 0.1114], ["Si", 0.5, 0.1667, 0.1114], ["Si", 0.6667, 0.5, 0.1114], ["Si", 0.8333, 0.8333, 0.1114], ["Si", 0.6667, 1.0, 0.1114], ["Si", 0.8333, 0.3333, 0.1114], ["Si", 0.0, 0.6667, 0.1114], ["Si", 0.0, 0.1667, 0.1114], ["C", 0.1667, 0.6667, 0.1254], ["C", 0.3333, 0.0, 0.1254], ["C", 0.1667, 0.1667, 0.1254], ["C", 0.3333, 0.5, 0.1254], ["C", 0.5, 0.8333, 0.1254], ["C", 0.5, 0.3333, 0.1254], ["C", 0.6667, 0.6667, 0.1254], ["C", 0.8333, 0.0, 0.1254], ["C", 0.6667, 0.1667, 0.1254], ["C", 0.8333, 0.5, 0.1254], ["C", 0.0, 0.8333, 0.1254], ["C", 0.0, 0.3333, 0.1254], ["Si", 0.1667, 0.6667, 0.1672], ["Si", 0.3333, 0.0, 0.1672], ["Si", 0.1667, 0.1667, 0.1672], ["Si", 0.3333, 0.5, 0.1672], ["Si", 0.5, 0.8333, 0.1672], ["Si", 0.5, 0.3333, 0.1672], ["Si", 0.6667, 0.6667, 0.1672], ["Si", 0.8333, 0.0, 0.1672], ["Si", 0.6667, 0.1667, 0.1672], ["Si", 0.8333, 0.5, 0.1672], ["Si", 0.0, 0.8333, 0.1672], ["Si", 0.0, 0.3333, 0.1672], ["C", 1.0, 0.5, 0.181], ["C", 0.1667, 0.8333, 0.181], ["C", 0.0, 0.0, 0.181], ["C", 0.1667, 0.3333, 0.181], ["C", 0.3333, 0.6667, 0.181], ["C", 0.3333, 0.1667, 0.181], ["C", 0.5, 0.5, 0.181], ["C", 0.6667, 0.8333, 0.181], ["C", 0.5, 1.0, 0.181], ["C", 0.6667, 0.3333, 0.181], ["C", 0.8333, 0.6667, 0.181], ["C", 0.8333, 0.1667, 0.181], ["Si", 1.0, 0.5, 0.2229], ["Si", 0.1667, 0.8333, 0.2229], ["Si", 0.0, 0.0, 0.2229], ["Si", 0.1667, 0.3333, 0.2229], ["Si", 0.3333, 0.6667, 0.2229], ["Si", 0.3333, 0.1667, 0.2229], ["Si", 0.5, 0.5, 0.2229], ["Si", 0.6667, 0.8333, 0.2229], ["Si", 0.5, 1.0, 0.2229], ["Si", 0.6667, 0.3333, 0.2229], ["Si", 0.8333, 0.6667, 0.2229], ["Si", 0.8333, 0.1667, 0.2229], ["C", 0.1667, 0.6667, 0.2368], ["C", 0.3333, 0.0, 0.2368], ["C", 0.1667, 0.1667, 0.2368], ["C", 0.3333, 0.5, 0.2368], ["C", 0.5, 0.8333, 0.2368], ["C", 0.5, 0.3333, 0.2368], ["C", 0.6667, 0.6667, 0.2368], ["C", 0.8333, 0.0, 0.2368], ["C", 0.6667, 0.1667, 0.2368], ["C", 0.8333, 0.5, 0.2368], ["C", 0.0, 0.8333, 0.2368], ["C", 0.0, 0.3333, 0.2368], ["H", 0.1667, 0.6667, 0.2605], ["H", 0.3333, 0.0, 0.2605], ["H", 0.1667, 0.1667, 0.2605], ["H", 0.3333, 0.5, 0.2605], ["H", 0.5, 0.8333, 0.2605], ["H", 0.5, 0.3333, 0.2605], ["H", 0.6667, 0.6667, 0.2605], ["H", 0.8333, 0.0, 0.2605], ["H", 0.6667, 0.1667, 0.2605], ["H", 0.8333, 0.5, 0.2605], ["H", 0.0, 0.8333, 0.2605], ["H", 0.0, 0.3333, 0.2605], ["O", 0.6651, 0.3824, 0.7589], ["O", 0.3289, 0.6743, 0.9623], ["O", 0.2245, 0.3991, 0.6988], ["Sn", 0.4923, 0.0843, 0.7221], ["O", 0.44, 0.2129, 0.8536], ["O", 0.8369, 0.653, 0.6416], ["O", 0.5133, 0.6349, 0.6903], ["O", 0.1657, 0.8437, 0.9643], ["O", 0.0104, 0.9127, 0.7034], ["O", 0.5312, 0.4454, 0.8143], ["Sn", 0.1883, 0.4137, 0.7995], ["Sn", 0.3522, 0.5089, 0.6642], ["O", 0.5082, 0.5149, 0.7579], ["O", 0.8005, 0.0088, 0.6982], ["Sn", 0.7525, 0.941, 0.8484], ["O", 0.7245, 0.2888, 0.8561], ["La", 0.97, 0.7004, 0.8065], ["Sn", 0.673, 0.036, 0.6697], ["O", 0.3219, 0.1651, 0.6428], ["O", 0.956, 0.0783, 0.7559], ["O", 0.9322, 0.4018, 0.7104], ["O", 0.8597, 0.6791, 0.8534], ["La", 0.6352, 0.4614, 0.8646], ["O", 0.9968, 0.8573, 0.9166], ["Sn", 0.8113, 0.4178, 0.6761], ["Sn", 0.2845, 0.1716, 0.8816], ["O", 0.7216, 0.1577, 0.9164], ["O", 0.8962, 0.1402, 0.8652], ["O", 0.3631, 0.6043, 0.803], ["Sn", 0.9151, 0.3102, 0.842], ["O", 0.0012, 0.4966, 0.9658], ["O", 0.142, 0.1614, 0.9148], ["Sn", 0.4658, 0.3003, 0.7797], ["O", 0.0184, 0.3554, 0.9123], ["O", 0.8877, 0.9236, 0.821], ["Sn", 0.512, 0.9621, 0.7859], ["O", 0.1142, 0.4525, 0.761], ["O", 0.144, 0.7297, 0.8756], ["Sn", 0.7615, 0.959, 0.741], ["O", 0.7048, 0.752, 0.7299], ["La", 0.1288, 0.6632, 0.9271], ["O", 0.5294, 0.1621, 0.7991], ["Sn", 0.7413, 0.5842, 0.7442], ["O", 0.298, 0.0234, 0.9102], ["Sn", 0.2149, 0.385, 0.9185], ["O", 0.9988, 0.0089, 0.9656], ["Sn", 0.0257, 0.8254, 0.8754], ["O", 0.6649, 0.0848, 0.751], ["O", 0.9885, 0.9936, 0.6429], ["Sn", 0.1426, 0.5113, 0.7183], ["O", 0.7083, 0.8792, 0.8909], ["O", 0.1365, 0.4538, 0.8415], ["La", 0.3332, 0.6959, 0.854], ["O", 0.5153, 0.5097, 0.9624], ["O", 0.8277, 0.174, 0.6429], ["Sn", 0.6741, 0.4909, 0.9378], ["O", 0.9475, 0.6286, 0.7547], ["O", 0.1714, 0.835, 0.6428], ["O", 0.4931, 0.9926, 0.6421], ["O", 0.9112, 0.4495, 0.811], ["O", 0.3125, 0.0045, 0.6953], ["Sn", 0.8545, 0.3366, 0.9383], ["La", 0.7918, 0.7758, 0.6767], ["Sn", 0.5372, 0.1001, 0.8439], ["O", 0.7604, 0.5467, 0.7003], ["O", 0.2448, 0.2576, 0.7922], ["O", 0.979, 0.4884, 0.6456], ["O", 0.5425, 0.2995, 0.9124], ["O", 0.1055, 0.9321, 0.7847], ["O", 0.8507, 0.4983, 0.9164], ["O", 0.1819, 0.3459, 0.9622], ["La", 0.5361, 0.7185, 0.9269], ["O", 0.1843, 0.3435, 0.6422], ["La", 0.8523, 0.3359, 0.7653], ["O", 0.6754, 0.0443, 0.8214], ["La", 0.1362, 0.8644, 0.7364], ["O", 0.3779, 0.9142, 0.752], ["O", 0.5053, 0.5048, 0.6409], ["Sn", 0.5148, 0.0998, 0.9193], ["O", 0.4952, 0.0053, 0.9599], ["O", 0.825, 0.6516, 0.9642], ["O", 0.3304, 0.6715, 0.6435], ["O", 0.3896, 0.1801, 0.7425], ["La", 0.1588, 0.1233, 0.6793], ["Sn", 0.4599, 0.6508, 0.7323], ["O", 0.8551, 0.1823, 0.9654], ["O", 0.2969, 0.5973, 0.9055], ["Sn", 0.3187, 0.8466, 0.6707], ["Sn", 0.1591, 0.0105, 0.9425], ["O", 0.5008, 0.9092, 0.6966], ["O", 0.6649, 0.8607, 0.6429], ["O", 0.5956, 0.8289, 0.7731], ["O", 0.7656, 0.6819, 0.7851], ["O", 0.9859, 0.2353, 0.8047], ["O", 0.6892, 0.8602, 0.9632], ["O", 0.1845, 0.6986, 0.7008], ["O", 0.1285, 0.0187, 0.8569], ["O", 0.4912, 0.9783, 0.8814], ["Sn", 0.5713, 0.6433, 0.7991], ["Sn", 0.0395, 0.0706, 0.7951], ["O", 0.341, 0.3806, 0.8853], ["O", 0.5878, 0.7367, 0.839], ["O", 0.6835, 0.3358, 0.9648], ["O", 0.6391, 0.5956, 0.9063], ["O", 0.3302, 0.1646, 0.9645], ["La", 0.8758, 0.0542, 0.9207], ["O", 0.6613, 0.2024, 0.6933], ["O", 0.3873, 0.8945, 0.8227], ["O", 0.6682, 0.3379, 0.6429]]}, "structure_after_r2scan": {"lattice_angstrom": [[9.228, 5.328, 0.0], [-9.228, 5.328, 0.0], [0.0, 0.0, 45.19]], "sites_fractional": [["Si", 0.9929, 0.4964, 0.6097], ["Si", 0.1649, 0.8329, 0.6071], ["Si", 0.9966, 0.9976, 0.6074], ["Si", 0.1671, 0.3319, 0.6063], ["Si", 0.3303, 0.666, 0.6062], ["Si", 0.3317, 0.1668, 0.6078], ["Si", 0.5028, 0.5, 0.6054], ["Si", 0.6653, 0.8367, 0.6071], ["Si", 0.4964, 0.9989, 0.6061], ["Si", 0.6659, 0.3337, 0.6076], ["Si", 0.8348, 0.6637, 0.6063], ["Si", 0.8314, 0.1664, 0.6077], ["C", 0.1614, 0.6623, 0.5936], ["C", 0.3307, 0.9987, 0.5925], ["C", 0.1628, 0.1638, 0.5924], ["C", 0.3326, 0.5001, 0.5923], ["C", 0.4963, 0.8313, 0.5923], ["C", 0.4984, 0.331, 0.5924], ["C", 0.6674, 0.669, 0.5926], ["C", 0.8309, 0.0001, 0.5925], ["C", 0.6638, 0.1646, 0.5929], ["C", 0.8309, 0.4953, 0.592], ["C", 0.9991, 0.832, 0.5924], ["C", 0.9979, 0.3319, 0.5937], ["Si", 0.1653, 0.6657, 0.5515], ["Si", 0.3332, 0.0004, 0.551], ["Si", 0.1663, 0.1662, 0.5511], ["Si", 0.3335, 0.5006, 0.5508], ["Si", 0.4997, 0.8332, 0.5508], ["Si", 0.5003, 0.3329, 0.551], ["Si", 0.6676, 0.668, 0.551], ["Si", 0.8336, 0.0006, 0.5511], ["Si", 0.6665, 0.1668, 0.5512], ["Si", 0.8336, 0.4995, 0.551], ["Si", 0.0005, 0.8338, 0.5511], ["Si", 0.9997, 0.3335, 0.5516], ["C", 0.1667, 0.5, 0.5369], ["C", 0.3333, 0.8333, 0.5369], ["C", 0.1667, 1.0, 0.5369], ["C", 0.3333, 0.3333, 0.5369], ["C", 0.5, 0.6667, 0.5369], ["C", 0.5, 0.1667, 0.5369], ["C", 0.6667, 0.5, 0.5369], ["C", 0.8333, 0.8333, 0.5369], ["C", 0.6667, 1.0, 0.5369], ["C", 0.8333, 0.3333, 0.5369], ["C", 0.0, 0.6667, 0.5369], ["C", 0.0, 0.1667, 0.5369], ["Si", 0.1667, 0.5, 0.495], ["Si", 0.3333, 0.8333, 0.495], ["Si", 0.1667, 1.0, 0.495], ["Si", 0.3333, 0.3333, 0.495], ["Si", 0.5, 0.6667, 0.495], ["Si", 0.5, 0.1667, 0.495], ["Si", 0.6667, 0.5, 0.495], ["Si", 0.8333, 0.8333, 0.495], ["Si", 0.6667, 1.0, 0.495], ["Si", 0.8333, 0.3333, 0.495], ["Si", 0.0, 0.6667, 0.495], ["Si", 0.0, 0.1667, 0.495], ["C", 0.1667, 0.6667, 0.481], ["C", 0.3333, 0.0, 0.481], ["C", 0.1667, 0.1667, 0.481], ["C", 0.3333, 0.5, 0.481], ["C", 0.5, 0.8333, 0.481], ["C", 0.5, 0.3333, 0.481], ["C", 0.6667, 0.6667, 0.481], ["C", 0.8333, 0.0, 0.481], ["C", 0.6667, 0.1667, 0.481], ["C", 0.8333, 0.5, 0.481], ["C", 0.0, 0.8333, 0.481], ["C", 0.0, 0.3333, 0.481], ["Si", 0.1667, 0.6667, 0.4393], ["Si", 0.3333, 0.0, 0.4393], ["Si", 0.1667, 0.1667, 0.4393], ["Si", 0.3333, 0.5, 0.4393], ["Si", 0.5, 0.8333, 0.4393], ["Si", 0.5, 0.3333, 0.4393], ["Si", 0.6667, 0.6667, 0.4393], ["Si", 0.8333, 0.0, 0.4393], ["Si", 0.6667, 0.1667, 0.4393], ["Si", 0.8333, 0.5, 0.4393], ["Si", 0.0, 0.8333, 0.4393], ["Si", 0.0, 0.3333, 0.4393], ["C", 1.0, 0.5, 0.4255], ["C", 0.1667, 0.8333, 0.4255], ["C", 0.0, 0.0, 0.4255], ["C", 0.1667, 0.3333, 0.4255], ["C", 0.3333, 0.6667, 0.4255], ["C", 0.3333, 0.1667, 0.4255], ["C", 0.5, 0.5, 0.4255], ["C", 0.6667, 0.8333, 0.4255], ["C", 0.5, 1.0, 0.4255], ["C", 0.6667, 0.3333, 0.4255], ["C", 0.8333, 0.6667, 0.4255], ["C", 0.8333, 0.1667, 0.4255], ["Si", 1.0, 0.5, 0.3836], ["Si", 0.1667, 0.8333, 0.3836], ["Si", 0.0, 0.0, 0.3836], ["Si", 0.1667, 0.3333, 0.3836], ["Si", 0.3333, 0.6667, 0.3836], ["Si", 0.3333, 0.1667, 0.3836], ["Si", 0.5, 0.5, 0.3836], ["Si", 0.6667, 0.8333, 0.3836], ["Si", 0.5, 1.0, 0.3836], ["Si", 0.6667, 0.3333, 0.3836], ["Si", 0.8333, 0.6667, 0.3836], ["Si", 0.8333, 0.1667, 0.3836], ["C", 0.1667, 0.6667, 0.3696], ["C", 0.3333, 0.0, 0.3696], ["C", 0.1667, 0.1667, 0.3696], ["C", 0.3333, 0.5, 0.3696], ["C", 0.5, 0.8333, 0.3696], ["C", 0.5, 0.3333, 0.3696], ["C", 0.6667, 0.6667, 0.3696], ["C", 0.8333, 0.0, 0.3696], ["C", 0.6667, 0.1667, 0.3696], ["C", 0.8333, 0.5, 0.3696], ["C", 0.0, 0.8333, 0.3696], ["C", 0.0, 0.3333, 0.3696], ["H", 0.1667, 0.6667, 0.3459], ["H", 0.3333, 0.0, 0.3459], ["H", 0.1667, 0.1667, 0.3459], ["H", 0.3333, 0.5, 0.3459], ["H", 0.5, 0.8333, 0.3459], ["H", 0.5, 0.3333, 0.3459], ["H", 0.6667, 0.6667, 0.3459], ["H", 0.8333, 0.0, 0.3459], ["H", 0.6667, 0.1667, 0.3459], ["H", 0.8333, 0.5, 0.3459], ["H", 0.0, 0.8333, 0.3459], ["H", 0.0, 0.3333, 0.3459], ["Si", 0.0017, 0.4995, 0.0015], ["Si", 0.1674, 0.834, 0.0011], ["Si", 0.9992, 0.0012, 0.0013], ["Si", 0.1726, 0.3371, 0.9978], ["Si", 0.3349, 0.6698, 0.9978], ["Si", 0.3335, 0.1667, 0.9999], ["Si", 0.5036, 0.5027, 0.9987], ["Si", 0.6713, 0.8389, 0.9987], ["Si", 0.5001, 0.0021, 0.9967], ["Si", 0.671, 0.3329, 0.0014], ["Si", 0.8321, 0.6649, 0.9996], ["Si", 0.8388, 0.169, 0.0011], ["C", 0.168, 0.6674, 0.0139], ["C", 0.335, 0.0004, 0.0139], ["C", 0.1676, 0.1687, 0.0139], ["C", 0.3364, 0.5025, 0.0127], ["C", 0.5011, 0.8359, 0.0124], ["C", 0.5019, 0.3339, 0.0131], ["C", 0.6671, 0.669, 0.0136], ["C", 0.8342, 0.0012, 0.0147], ["C", 0.6671, 0.1645, 0.0135], ["C", 0.8348, 0.4999, 0.0149], ["C", 0.999, 0.8325, 0.014], ["C", 0.0052, 0.3347, 0.0144], ["Si", 0.1675, 0.6671, 0.0555], ["Si", 0.3345, 0.0004, 0.0554], ["Si", 0.1672, 0.1679, 0.0554], ["Si", 0.3342, 0.5009, 0.0547], ["Si", 0.5005, 0.8343, 0.0545], ["Si", 0.5003, 0.3338, 0.0552], ["Si", 0.6668, 0.6676, 0.0552], ["Si", 0.8334, 0.0002, 0.0559], ["Si", 0.6663, 0.1657, 0.0553], ["Si", 0.8339, 0.5005, 0.056], ["Si", 0.9997, 0.833, 0.0556], ["Si", 0.0018, 0.3338, 0.0557], ["C", 0.1667, 0.5, 0.0695], ["C", 0.3333, 0.8333, 0.0695], ["C", 0.1667, 1.0, 0.0695], ["C", 0.3333, 0.3333, 0.0695], ["C", 0.5, 0.6667, 0.0695], ["C", 0.5, 0.1667, 0.0695], ["C", 0.6667, 0.5, 0.0695], ["C", 0.8333, 0.8333, 0.0695], ["C", 0.6667, 1.0, 0.0695], ["C", 0.8333, 0.3333, 0.0695], ["C", 0.0, 0.6667, 0.0695], ["C", 0.0, 0.1667, 0.0695], ["Si", 0.1667, 0.5, 0.1114], ["Si", 0.3333, 0.8333, 0.1114], ["Si", 0.1667, 1.0, 0.1114], ["Si", 0.3333, 0.3333, 0.1114], ["Si", 0.5, 0.6667, 0.1114], ["Si", 0.5, 0.1667, 0.1114], ["Si", 0.6667, 0.5, 0.1114], ["Si", 0.8333, 0.8333, 0.1114], ["Si", 0.6667, 1.0, 0.1114], ["Si", 0.8333, 0.3333, 0.1114], ["Si", 0.0, 0.6667, 0.1114], ["Si", 0.0, 0.1667, 0.1114], ["C", 0.1667, 0.6667, 0.1254], ["C", 0.3333, 0.0, 0.1254], ["C", 0.1667, 0.1667, 0.1254], ["C", 0.3333, 0.5, 0.1254], ["C", 0.5, 0.8333, 0.1254], ["C", 0.5, 0.3333, 0.1254], ["C", 0.6667, 0.6667, 0.1254], ["C", 0.8333, 0.0, 0.1254], ["C", 0.6667, 0.1667, 0.1254], ["C", 0.8333, 0.5, 0.1254], ["C", 0.0, 0.8333, 0.1254], ["C", 0.0, 0.3333, 0.1254], ["Si", 0.1667, 0.6667, 0.1672], ["Si", 0.3333, 0.0, 0.1672], ["Si", 0.1667, 0.1667, 0.1672], ["Si", 0.3333, 0.5, 0.1672], ["Si", 0.5, 0.8333, 0.1672], ["Si", 0.5, 0.3333, 0.1672], ["Si", 0.6667, 0.6667, 0.1672], ["Si", 0.8333, 0.0, 0.1672], ["Si", 0.6667, 0.1667, 0.1672], ["Si", 0.8333, 0.5, 0.1672], ["Si", 0.0, 0.8333, 0.1672], ["Si", 0.0, 0.3333, 0.1672], ["C", 1.0, 0.5, 0.181], ["C", 0.1667, 0.8333, 0.181], ["C", 0.0, 0.0, 0.181], ["C", 0.1667, 0.3333, 0.181], ["C", 0.3333, 0.6667, 0.181], ["C", 0.3333, 0.1667, 0.181], ["C", 0.5, 0.5, 0.181], ["C", 0.6667, 0.8333, 0.181], ["C", 0.5, 1.0, 0.181], ["C", 0.6667, 0.3333, 0.181], ["C", 0.8333, 0.6667, 0.181], ["C", 0.8333, 0.1667, 0.181], ["Si", 1.0, 0.5, 0.2229], ["Si", 0.1667, 0.8333, 0.2229], ["Si", 0.0, 0.0, 0.2229], ["Si", 0.1667, 0.3333, 0.2229], ["Si", 0.3333, 0.6667, 0.2229], ["Si", 0.3333, 0.1667, 0.2229], ["Si", 0.5, 0.5, 0.2229], ["Si", 0.6667, 0.8333, 0.2229], ["Si", 0.5, 1.0, 0.2229], ["Si", 0.6667, 0.3333, 0.2229], ["Si", 0.8333, 0.6667, 0.2229], ["Si", 0.8333, 0.1667, 0.2229], ["C", 0.1667, 0.6667, 0.2368], ["C", 0.3333, 0.0, 0.2368], ["C", 0.1667, 0.1667, 0.2368], ["C", 0.3333, 0.5, 0.2368], ["C", 0.5, 0.8333, 0.2368], ["C", 0.5, 0.3333, 0.2368], ["C", 0.6667, 0.6667, 0.2368], ["C", 0.8333, 0.0, 0.2368], ["C", 0.6667, 0.1667, 0.2368], ["C", 0.8333, 0.5, 0.2368], ["C", 0.0, 0.8333, 0.2368], ["C", 0.0, 0.3333, 0.2368], ["H", 0.1667, 0.6667, 0.2605], ["H", 0.3333, 0.0, 0.2605], ["H", 0.1667, 0.1667, 0.2605], ["H", 0.3333, 0.5, 0.2605], ["H", 0.5, 0.8333, 0.2605], ["H", 0.5, 0.3333, 0.2605], ["H", 0.6667, 0.6667, 0.2605], ["H", 0.8333, 0.0, 0.2605], ["H", 0.6667, 0.1667, 0.2605], ["H", 0.8333, 0.5, 0.2605], ["H", 0.0, 0.8333, 0.2605], ["H", 0.0, 0.3333, 0.2605], ["O", 0.6525, 0.3545, 0.7581], ["O", 0.3288, 0.6731, 0.9621], ["O", 0.2239, 0.3843, 0.6988], ["Sn", 0.4845, 0.0624, 0.7223], ["O", 0.4245, 0.1818, 0.8542], ["O", 0.8377, 0.6497, 0.6411], ["O", 0.5053, 0.6243, 0.6908], ["O", 0.1647, 0.836, 0.9647], ["O", 0.0065, 0.8936, 0.7026], ["O", 0.5212, 0.4165, 0.8144], ["Sn", 0.1731, 0.3797, 0.7987], ["Sn", 0.3486, 0.4992, 0.6639], ["O", 0.4962, 0.488, 0.7575], ["O", 0.7929, 0.9903, 0.6992], ["Sn", 0.7418, 0.9135, 0.8485], ["O", 0.7108, 0.2612, 0.8553], ["La", 0.9529, 0.6646, 0.8066], ["Sn", 0.669, 0.0211, 0.67], ["O", 0.3226, 0.1642, 0.6429], ["O", 0.9529, 0.0334, 0.756], ["O", 0.9325, 0.3838, 0.709], ["O", 0.8457, 0.6478, 0.8533], ["La", 0.6196, 0.4326, 0.8654], ["O", 0.9989, 0.8329, 0.9171], ["Sn", 0.8087, 0.3995, 0.6759], ["Sn", 0.263, 0.1441, 0.8799], ["O", 0.717, 0.1497, 0.9164], ["O", 0.8876, 0.1148, 0.8643], ["O", 0.3493, 0.5687, 0.8029], ["Sn", 0.8961, 0.2754, 0.8399], ["O", 0.0002, 0.4916, 0.9654], ["O", 0.1301, 0.1409, 0.9144], ["Sn", 0.4552, 0.2717, 0.7801], ["O", 0.0098, 0.3335, 0.9121], ["O", 0.8704, 0.8902, 0.8205], ["Sn", 0.5053, 0.9375, 0.7862], ["O", 0.1054, 0.4243, 0.7602], ["O", 0.135, 0.7073, 0.8746], ["Sn", 0.7562, 0.9331, 0.7417], ["O", 0.6981, 0.7274, 0.7301], ["La", 0.1318, 0.6591, 0.9274], ["O", 0.5144, 0.1318, 0.7995], ["Sn", 0.7307, 0.5578, 0.7437], ["O", 0.2938, 0.0129, 0.9103], ["Sn", 0.2067, 0.3652, 0.9177], ["O", 0.9948, 0.9996, 0.9653], ["Sn", 0.0092, 0.7949, 0.8755], ["O", 0.6615, 0.0586, 0.752], ["O", 0.9855, 0.9884, 0.6429], ["Sn", 0.1421, 0.4967, 0.7182], ["O", 0.7063, 0.8602, 0.8912], ["O", 0.1179, 0.4231, 0.8398], ["La", 0.3152, 0.6596, 0.8532], ["O", 0.5137, 0.5041, 0.9623], ["O", 0.8225, 0.1679, 0.6438], ["Sn", 0.674, 0.4845, 0.9379], ["O", 0.9382, 0.6053, 0.754], ["O", 0.1692, 0.8314, 0.6429], ["O", 0.4904, 0.985, 0.6426], ["O", 0.8948, 0.4141, 0.8086], ["O", 0.3064, 0.9885, 0.6956], ["Sn", 0.8526, 0.3293, 0.9379], ["La", 0.7841, 0.7591, 0.6768], ["Sn", 0.5236, 0.0704, 0.8444], ["O", 0.754, 0.5257, 0.6999], ["O", 0.2341, 0.2263, 0.7931], ["O", 0.9771, 0.483, 0.6456], ["O", 0.543, 0.2907, 0.913], ["O", 0.0992, 0.8995, 0.7868], ["O", 0.8503, 0.4918, 0.9163], ["O", 0.183, 0.3414, 0.9618], ["La", 0.5294, 0.7039, 0.927], ["O", 0.1812, 0.3366, 0.6422], ["La", 0.8438, 0.3112, 0.7624], ["O", 0.6678, 0.0208, 0.8217], ["La", 0.1272, 0.8462, 0.7369], ["O", 0.3724, 0.8924, 0.752], ["O", 0.5058, 0.5028, 0.641], ["Sn", 0.5101, 0.09, 0.9193], ["O", 0.4925, 0.0039, 0.9605], ["O", 0.8207, 0.648, 0.9642], ["O", 0.3271, 0.6638, 0.6438], ["O", 0.3768, 0.152, 0.7433], ["La", 0.156, 0.1083, 0.6793], ["Sn", 0.4513, 0.6277, 0.7333], ["O", 0.8527, 0.177, 0.9654], ["O", 0.2914, 0.5772, 0.9054], ["Sn", 0.3128, 0.8324, 0.6704], ["Sn", 0.1542, 0.9976, 0.9426], ["O", 0.4942, 0.8939, 0.6965], ["O", 0.6633, 0.8521, 0.6431], ["O", 0.5832, 0.7992, 0.773], ["O", 0.752, 0.6514, 0.7848], ["O", 0.9718, 0.2006, 0.8032], ["O", 0.6828, 0.853, 0.9629], ["O", 0.1805, 0.6831, 0.7006], ["O", 0.1077, 0.988, 0.8561], ["O", 0.4844, 0.9585, 0.8831], ["Sn", 0.5593, 0.6138, 0.7994], ["Sn", 0.0308, 0.0371, 0.7964], ["O", 0.3239, 0.3542, 0.8832], ["O", 0.5738, 0.7102, 0.8389], ["O", 0.6841, 0.3321, 0.9649], ["O", 0.6277, 0.5769, 0.9057], ["O", 0.3233, 0.1567, 0.9641], ["La", 0.8659, 0.0414, 0.9214], ["O", 0.6574, 0.1862, 0.6943], ["O", 0.3814, 0.8648, 0.8232], ["O", 0.6648, 0.3312, 0.6432]]}, "definitions": "The barrier for holes is the channel's valence edge less the insulator's, and that for electrons is the insulator's conduction edge less the channel's. By our own rule, the glass's valence edge passes over one filled level for every 20 anions, which in oxides usually puts it 0.2 to 0.7 eV under the highest, and with nitrogen can put it further. Its conduction edge passes over up to as many empty levels that are spread over fewer than ten atoms.", "run_times": ["r²SCAN and HSE06 on the channel's crystal (8 atoms): 8 s on 16 vCPUs (Intel Xeon).", "melt, quench and vibrations of the glass with PET-MAD, 6 runs (114 atoms): 973 to 2,774 s each on 4 vCPUs (AMD EPYC, Intel Xeon).", "r²SCAN relaxation of the glass in the DFT code, 6 runs (114 atoms): 178 to 932 s each on 16 vCPUs (AMD EPYC, Intel Xeon).", "levels of the glass in the DFT code, once with HSE06 and twice with dielectric-dependent PBE0, 6 runs (114 atoms): 423 to 770 s each on 16 vCPUs (AMD EPYC, Intel Xeon).", "melt and quench of the insulator on the channel with PET-MAD, 10 runs (277 atoms): 722 to 1,480 s each on 16 vCPUs (AMD EPYC, Intel Xeon).", "r²SCAN relaxation of the stack in the DFT code, 10 runs (373 atoms): 192 to 1,223 s each on 16 vCPUs (AMD EPYC, Intel Xeon)."]}